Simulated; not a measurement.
{"formula": "Cs2Li2PuO4", "space_group": "C2/m", "property": "band gap", "method": {"name": "HSE06, without phonons or spin–orbit coupling", "program": "dft", "known_error": "We have no test on such magnets, and in our tests on four magnetic dioxides of actinides HSE06 missed the measured gap by 0.3 eV on average."}, "notes": ["Whether the gap is direct is judged in the zone of the magnetic cell, which is 4 times as large as the crystal's primitive cell and folds its bands.", "Spin–orbit coupling, which is left out, splits a partly filled f shell, and may change this gap markedly.", "The remaining notes are on the crystal's structure and ground state.", "A partly filled 5f shell has several states in r²SCAN, and a calculation can end in one that is up to 0.1 eV per atom above the lowest, with another gap and another ranking of the magnetic orders.", "r²SCAN puts the filled 5f levels of plutonium too high and the empty ones too low, so the real gap may be much wider than r²SCAN's, as it was by 1.5 to 2 eV in our tests of three dioxides.", "r²SCAN can choose the wrong magnetic order, or give one to a crystal that really has none."], "caution": "The crystal's structure or ground state is in some doubt; see the notes after the results.", "values": {"band_gap_eV": 3.47, "gap_type": "indirect", "least_direct_gap_eV": 3.55, "band_gap_with_spin_orbit_eV": null}, "structure": {"cell": {"a": 12.713, "b": 3.586, "c": 6.922, "beta": 109.74}, "sites": [["Cs", "4i", 0.1452, 0, 0.58], ["Li", "4i", 0.3193, 0, 0.0185], ["Pu", "2a", 0, 0, 0], ["O", "4i", 0.1848, 0, 0.108], ["O", "4i", 0.4807, 0, 0.1946]], "relaxed_in": "r²SCAN", "starting_structure": "a calculated one from the Alexandria database"}, "ground_state": {"method": "r²SCAN", "program": "dft", "energy_above_hull_meV_per_atom": 0, "band_gap_eV": 1.51, "band_gap_with_spin_orbit_eV": 1.21, "magnetic_order": "antiferromagnetic"}, "notes_on_the_results": {"notes": ["HSE06 with spin–orbit coupling isn't set up here for magnets. The change that the coupling makes in r²SCAN would leave a gap of 3.17 eV, but what it does to this partly filled shell there needn't hold in HSE06.", "The remaining notes are on the crystal's structure and ground state.", "The ground state's moments on plutonium are the spins alone, without the orbital moments that spin–orbit coupling brings. The real moments on plutonium, and their order, may be quite different, or they may vanish."]}, "run_times": {"this_property": ["HSE06 single point with band energies, 2 runs (36 atoms, 12 k-points, bands at 8 k-points, spin-polarised): 18 to 30 min each on 16 vCPUs.", "PBEsol+U single point, 2 runs (36 atoms, 4 k-points, spin-polarised): 18 to 31 s each on 4 vCPUs (Intel Xeon).", "PBEsol+U search for the lowest filling of the orbitals (36 atoms, 4 k-points, spin-polarised, light settings): 1.9 min on 4 vCPUs (Intel Xeon).", "Together these used 13 vCPU-hours."]}}